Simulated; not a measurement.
{"formula": "La3Zn3Al8", "space_group": "Immm", "property": "electric field gradients and quadrupole couplings", "method": {"name": "r²SCAN", "program": "dft", "known_error": "In our tests on 74 crystals, 83 quadrupole couplings of various elements lay typically 10% from the measured ones, and within 25% four times in five, though small ones can be far off."}, "notes": ["The gradients are for atoms at rest. Vzz is the tensor's principal value of largest size. A coupling is the size of eQVzz/h, for the isotope's tabulated quadrupole moment Q (Stone, IAEA, INDC(NDS)-0833, 2021). A site's number counts its element's sites in the structure's order."], "caution": "Some of these results are doubtful; see the notes after them.", "values": {"sites": {"La1": {"Vzz_1e21_V_per_m2": -2.69, "asymmetry": 0.2, "isotope": "139La", "quadrupole_coupling_size_MHz": 13.4, "highest_NQR_line_MHz": 2.86}, "La2": {"Vzz_1e21_V_per_m2": 4.73, "asymmetry": 0.11, "isotope": "139La", "quadrupole_coupling_size_MHz": 23.6, "highest_NQR_line_MHz": 5.04}, "Zn1": {"Vzz_1e21_V_per_m2": -3.31, "asymmetry": 0.17, "isotope": "67Zn", "quadrupole_coupling_size_MHz": 9.77, "highest_NQR_line_MHz": 2.91}, "Zn2": {"Vzz_1e21_V_per_m2": 1.61, "asymmetry": 0.61, "isotope": "67Zn", "quadrupole_coupling_size_MHz": 4.76, "highest_NQR_line_MHz": 1.34}, "Al1": {"Vzz_1e21_V_per_m2": 1.9, "asymmetry": 0.86, "Vzz_axis": "at 71° to its shortest bond (to Al)", "isotope": "27Al", "quadrupole_coupling_size_MHz": 6.73, "highest_NQR_line_MHz": 1.82}, "Al2": {"Vzz_1e21_V_per_m2": 0.83, "asymmetry": 0.06, "Vzz_axis": "at 79° to its shortest bond (to Zn)", "isotope": "27Al", "quadrupole_coupling_size_MHz": 2.93, "highest_NQR_line_MHz": 0.88}}}, "structure": {"cell": {"a": 4.43, "b": 10.195, "c": 12.779}, "sites": [["La", "2a", 0, 0, 0], ["La", "4i", 0, 0, 0.3167], ["Zn", "2d", 0.5, 0, 0.5], ["Zn", "4h", 0, 0.2233, 0.5], ["Al", "8l", 0, 0.278, 0.1275], ["Al", "8l", 0, 0.3665, 0.3345]], "relaxed_in": "r²SCAN", "starting_structure": "a calculated one from the Alexandria database"}, "ground_state": {"method": "r²SCAN", "program": "dft", "energy_above_hull_meV_per_atom": 87, "magnetic_order": "none"}, "notes_on_the_results": {"notes": ["By Löwdin's projections, Al1's p orbital along the axis of Vzz holds 0.75 electrons, and the two across it 0.83 each on average; Al2's p orbital along the axis of Vzz holds 0.73 electrons, and the two across it 0.80 each on average. These counts move charge from anions to cations, so they compare only between sites with like neighbours, and to about 0.03 electron. In our tests an imbalance of under 0.2 electron followed the gradient poorly.", "At La1, La2, Zn1 and Zn2, a coarser mesh of k-points may change the gradient by up to a quarter, or by 0.04 × 10²¹ V/m² where it is small.", "Where the asymmetry is near 1, Vzz's sign and axis say little."]}, "run_times": {"this_property": ["r²SCAN single point with electric field gradients, 2 runs (14 atoms): 9 s (324 k-points) and 15 s (675 k-points) on 16 vCPUs (AMD EPYC).", "r²SCAN single point (14 atoms, 324 k-points): 11 s on 16 vCPUs (AMD EPYC).", "Together these used 9.3 vCPU-minutes."]}}